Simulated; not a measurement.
{"formula": "In2Ga3As3S3", "space_group": "Pmm2", "property": "Bader charges", "method": {"name": "r²SCAN+rVV10, with Bader's analysis of the density", "program": "our DFT code", "known_error": "In our tests on over 100 crystals, our DFT code's and VASP's mean charges of an element differed by 0.01 e in the median, and by about 0.3 e at most, in perchlorates, where our DFT code's match a calculation with all the electrons."}, "notes": ["Sites are numbered by element in the order of the structure's list, and are given only where an element's atoms differ by 0.05 e or more.", "A Bader charge is not an oxidation state: in a salt it's usually smaller, and in an alloy it also counts how the atoms share the space.", "Our own script averages the atoms' charges, and gives any maximum of the density on a bond between two like atoms of a non-metal or metalloid to those atoms.", "The remaining notes are on the crystal's structure and ground state.", "The gap in r²SCAN+rVV10 is typically 20 to 30% too narrow, by our tests."], "values": {"mean_charges_e": {"In": 1.21, "Ga": 0.86, "As": -0.78, "S": -0.88}, "charges_of_unlike_sites_e": {"Ga1": 0.76, "Ga2": 0.9}, "mean_basin_volumes_Å3": {"In": 20.1, "Ga": 15.8, "As": 28.9, "S": 31.6}}, "structure": {"cell": {"a": 3.981, "b": 12.082, "c": 5.595}, "sites": [["In", "2g", 0, 0.3412, 0], ["Ga", "1a", 0, 0, 0.0314], ["Ga", "2h", 0.5, 0.1656, 0.5267], ["As", "1c", 0.5, 0, 0.7796], ["As", "2g", 0, 0.1656, 0.2763], ["S", "1b", 0, 0.5, 0.2558], ["S", "2h", 0.5, 0.3339, 0.7208]], "relaxed_in": "r²SCAN+rVV10", "starting_structure": "a calculated one, made by putting other elements into a structure from the Materials Project or the Crystallography Open Database and relaxing it with the learned potential PET-OMat"}, "ground_state": {"method": "r²SCAN+rVV10", "program": "our DFT code", "energy_above_hull_meV_per_atom": 35, "magnetic_order": "none"}, "run_times": {"this_property": ["Our DFT code, r²SCAN+rVV10 single point with Bader charges (11 atoms, 140 k-points): 37 s on 4 vCPUs (AMD EPYC)."]}}